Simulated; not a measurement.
{"series": "Guests making the same hops into vacancies of amorphous WSi₂, in which only the guest changes", "guest": "Au", "host": "amorphous WSi₂", "what": "One Au atom on a site of W, hopping into a vacancy of that site's element beside it. A real glass needn't diffuse by vacancies, which can close up, above all when it's warm.", "method": "Plane-wave PAW DFT in our DFT code, in neutral cells at the host's own lattice, with a Gaussian smearing of 0.1 eV and no vibrational terms. r²SCAN relaxed the atoms to about 0.025 eV/Å, and ran climbing-image elastic bands to 0.06, at the one k-point (¼, ¼, ¼) and without the program's default test that a top has only one unstable direction. Its energies are single points with a search for lower electronic states, on a shifted 2×2×2 mesh, with a smooth cutoff centred on 510 eV, and are extrapolated to no smearing. PBEsol and RPBE have the same structures, scaled to the host's volume in that functional, with no relaxation or search of their own, so a very low barrier can come out negative. They start from r²SCAN's state, or for a foreign guest from V to Ni afresh, with a moment on it.", "search": "The learned potential PET-MAD-S 1.6 tried 24 random vacancies, each with up to three of its nearest like atoms. 23 stayed open at both ends of a hop with a barrier, and each took its easiest such hop. r²SCAN ran 12 of them for the host's own atom, and these are among those that it confirmed. So they aren't a fair sample of all its sites, and probably favour that atom over a guest. A guest starts from that atom's band. The potential also relaxed three bowed paths for it, and r²SCAN ran the lowest that went another way, if that was about as low. Other neighbours' hops, and the vacancy's way back round the guest, weren't tried.", "definitions": "The substitution energy is that of exchanging a host atom for the guest, with both elements as reservoirs. It and the binding count from any lower state to which the host relaxed once its atom was put back (host_settled_by_eV). A vacancy's formation energy is against its own element too. The binding is positive where the guest makes the vacancy cheaper to form. The barrier is the path's top over its start. The activation over the host's own atom is the guest's barrier, less that atom's on the same hop and less the binding. An element's reference is its crystal, relaxed in each functional: face-centred cubic Au; body-centred cubic W. A rate is (kT/h) exp(−barrier/kT), with that prefactor assumed, for a guest that is already at the start. It ignores the hop back, and so is no rate of diffusion. Neighbours lie within 0.45 Å of the sum of the two covalent radii. Charges and volumes are Bader's, and are null where the program warned of unstable basins at or beside the guest, and for Be, whose charges proved erratic. Moments are Hirshfeld's, and in a host that is otherwise no magnet a small one on the cell alone may be an artefact. atoms_near lists those within 3.6 Å of the guest, by their x, y and z from it in Å. band is at the one k-point, and gives each image's distance of the guest from its start in Å, and its energy in eV. Of the other bands, an unfinished one was usually stopped as too high, so its top is no saddle, and one to no well ends under 0.05 eV below its top. band's_warnings are the program's own codes. estimated_change_at_a_relaxed_volume_eV comes from the pressures and the bulk modulus, and isn't included in any value.", "lab_check": "This sort of host hasn't been checked. In metallic glasses, changes between guests in the main method's mean activation over the host's own atom missed those in measured activation energies of diffusion by 105% of their size.", "known_errors": "Sites differ, and one guest's barriers in one host scatter by a median 60% of their mean. A missed path leaves a barrier too high. Twice as many bowed paths from another seed moved 48 barriers by a mean of 0.000 eV (0.0% of their mean size). Going from the one k-point to the mesh moved 1309 barriers of voids and vacancies by a mean of 0.05 eV (5% of their mean size), and a 3×3×3 mesh then moved 16 voids' barriers by a mean of 0.02 eV (1% of their mean size). VASP's r²SCAN, on the same structures, differed from 23 barriers by a mean of 0.005 eV (0.5% of their mean size). The test of a top's order left 13 voids' barriers unchanged, 12 of them in metallic glasses. Three more, in trial cells of nitrides, gave no comparison, as the repeat found a lower start. No larger cell was tried.", "the_host": {"cells": "3 periodic cells with no surface, chosen from four or five for a low energy and no strong Bragg peak, though so small a cell can be partly ordered or demixed. Learned potentials quenched them from the melt (NEP89, under 1 GPa, at about 2 and 10 K/ps). The learned PET-MAD-S 1.6 annealed each briefly and kept whichever of 580 or more local disturbances, swaps of unlike atoms among them, lowered it, and r²SCAN relaxed it to about zero stress. Such a glass can still settle further, and a deposited film can be more porous, less pure or crystalline.", "atoms_in_a_cell": {"Si": 72, "W": 36}, "in_r²SCAN_without_spin": {"density_g_cm3": 9.02, "one_cell's_rough_bulk_modulus_GPa": 180, "states_at_the_Fermi_level_per_eV_and_atom": 0.32, "mean_Bader_charges_e": {"Si": -0.1, "W": 0.2}}}, "over_the_hops": {"on_W_sites": {"substitution_energy_eV": {"count": 4, "mean": {"r²SCAN": 1.44, "PBEsol": 1.28, "RPBE": 1.3}, "r²SCAN's_range": [0.64, 1.89], "r²SCAN's_standard_error": 0.29, "methods'_agreement_beyond_0.05_eV": {"on_each_member's_sign": {"agree": 4, "disagree": 0}, "on_each_pair's_order": {"agree": 6, "disagree": 0}}}, "binding_to_the_vacancy_eV": {"count": 3, "mean": {"r²SCAN": 0.66, "PBEsol": 0.46, "RPBE": 0.49}, "r²SCAN's_range": [0.49, 0.85], "r²SCAN's_standard_error": 0.1, "methods'_agreement_beyond_0.05_eV": {"on_each_member's_sign": {"agree": 3, "disagree": 0}, "on_each_pair's_order": {"agree": 1, "disagree": 2}}}, "barrier_eV": {"count": 4, "mean": {"r²SCAN": 0.91, "PBEsol": 0.8, "RPBE": 0.73}, "r²SCAN's_range": [0.71, 1.34], "r²SCAN's_standard_error": 0.15, "methods'_agreement_beyond_0.05_eV": {"on_each_member's_sign": {"agree": 4, "disagree": 0}, "on_each_pair's_order": {"agree": 4, "disagree": 0, "too_close_to_tell": 2}}}, "activation_over_the_host's_own_atom_eV": {"count": 3, "mean": {"r²SCAN": -1.81, "PBEsol": -1.79, "RPBE": -1.77}, "r²SCAN's_range": [-2.47, -1.11], "r²SCAN's_standard_error": 0.39, "methods'_agreement_beyond_0.05_eV": {"on_each_member's_sign": {"agree": 3, "disagree": 0}, "on_each_pair's_order": {"agree": 3, "disagree": 0}}}}}, "hops": [{"hop": 1, "cell": 1, "between_sites_of": "W", "no_binding": "Beside the vacancy the guest led to an arrangement that is lower for the host's own atom too, and that gain would count as binding.", "barrier_eV": {"r²SCAN": 0.79, "PBEsol": 0.67, "RPBE": 0.65}, "end_over_start_eV": {"r²SCAN": -0.06, "PBEsol": -0.13, "RPBE": -0.11}, "substitution_energy_eV": {"r²SCAN": 1.89, "PBEsol": 1.77, "RPBE": 1.78}, "barrier_of_the_host's_own_atom_eV": {"r²SCAN": 3.1, "PBEsol": 2.87, "RPBE": 2.85}, "vacancy's_formation_energy_with_no_guest_eV": {"PBEsol": 0.67, "RPBE": 0.39}, "log10_of_the_hop's_rate_per_s": {"100 °C": {"r²SCAN": 2.2, "PBEsol": 3.8, "RPBE": 4.1, "spread": 1.9}, "400 °C": {"r²SCAN": 7.2, "PBEsol": 8.1, "RPBE": 8.3, "spread": 1.1}}, "in_r²SCAN": {"with_no_vacancy": {"distance_from_the_site_Å": 0.4, "neighbours": {"Si": {"count": 8, "shortest_Å": 2.43, "mean_Å": 2.62}, "W": {"count": 2, "shortest_Å": 3.05, "mean_Å": 3.16}}, "charge_e": -1.11, "volume_Å³": 20.6, "moment_μB": 0.0}, "at_the_start": {"neighbours": {"Si": {"count": 8, "shortest_Å": 2.57, "mean_Å": 2.64}, "W": {"count": 1, "shortest_Å": 3.39, "mean_Å": 3.39}}, "charge_e": -1.0, "volume_Å³": 21.9, "moment_μB": 0.0}, "at_the_top": {"neighbours": {"Si": {"count": 5, "shortest_Å": 2.4, "mean_Å": 2.58}}, "charge_e": -0.82, "volume_Å³": 21.4, "moment_μB": 0.0, "atoms_near": "Si -1.59 -1.63 -0.77; Si 1.40 1.67 1.18; Si -0.07 -0.17 2.48; Si 1.76 1.30 -1.66; Si -2.36 0.59 1.38; Si 2.56 -1.15 1.21; Si -0.15 2.77 -1.37; Si -1.38 1.07 -2.58; Si -1.65 2.69 0.47; Si 1.25 -2.96 -0.05; Si 0.01 -0.75 -3.24"}, "moving_most_across_the_top": "the guest", "at_the_end": {"neighbours": {"Si": {"count": 5, "shortest_Å": 2.36, "mean_Å": 2.62}, "W": {"count": 1, "shortest_Å": 2.91, "mean_Å": 2.91}}, "charge_e": -0.99, "volume_Å³": 22.8, "moment_μB": 0.0}, "jump_Å": 2.97, "neighbours_left_behind": 8, "other_atoms_that_moved_over_1_Å": ["Si 1.9", "Si 1.5", "Si 1.2", "Si 1.1"], "band": [[0.0, 0.0], [0.1, 0.37], [0.2, 0.12], [0.3, 0.41], [0.2, 0.36], [0.3, 0.73], [1.1, 0.83], [2.1, 0.31], [2.3, 0.11], [2.3, 0.36], [3.0, -0.06]], "moved_with_spin": false, "rise_in_the_cell's_pressure_from_start_to_top_GPa": -0.49, "estimated_change_at_a_relaxed_volume_eV": {"barrier": 0.02}}}, {"hop": 2, "cell": 1, "between_sites_of": "W", "barrier_eV": {"r²SCAN": 0.71, "PBEsol": 0.62, "RPBE": 0.51}, "end_over_start_eV": {"r²SCAN": -0.12, "PBEsol": -0.3, "RPBE": -0.23}, "substitution_energy_eV": {"r²SCAN": 1.39, "PBEsol": 1.04, "RPBE": 1.13}, "binding_to_the_vacancy_eV": {"r²SCAN": 0.85, "PBEsol": 0.35, "RPBE": 0.45}, "activation_over_the_host's_own_atom_eV": {"r²SCAN": -2.47, "PBEsol": -2.16, "RPBE": -2.17}, "barrier_of_the_host's_own_atom_eV": {"r²SCAN": 2.32, "PBEsol": 2.43, "RPBE": 2.23}, "vacancy's_formation_energy_with_no_guest_eV": {"r²SCAN": 2.34, "PBEsol": 2.19, "RPBE": 1.98}, "log10_of_the_hop's_rate_per_s": {"100 °C": {"r²SCAN": 3.3, "PBEsol": 4.5, "RPBE": 6.0, "spread": 2.7}, "400 °C": {"r²SCAN": 7.8, "PBEsol": 8.5, "RPBE": 9.3, "spread": 1.5}}, "in_r²SCAN": {"with_no_vacancy": {"distance_from_the_site_Å": 0.4, "neighbours": {"Si": {"count": 5, "shortest_Å": 2.5, "mean_Å": 2.6}, "W": {"count": 5, "shortest_Å": 2.76, "mean_Å": 3.0}}, "charge_e": -0.9, "volume_Å³": 18.7, "moment_μB": 0.0}, "at_the_start": {"neighbours": {"Si": {"count": 5, "shortest_Å": 2.44, "mean_Å": 2.59}, "W": {"count": 4, "shortest_Å": 2.87, "mean_Å": 3.01}}, "charge_e": -0.92, "volume_Å³": 20.5, "moment_μB": 0.0, "atoms_near": "Si -1.20 -1.04 -1.85; Si 0.03 -1.25 2.16; Si 1.90 -1.25 -1.23; Si -0.50 2.22 -1.30; Si -2.54 -0.92 0.67; W 2.41 -1.02 1.18; W 1.17 1.34 2.42; W -2.68 1.33 -0.31; Si -0.89 2.66 1.21; Si 2.10 1.55 -1.64; W -1.79 0.60 2.53; Si 1.66 2.88 0.32"}, "at_the_top": {"neighbours": {"Si": {"count": 4, "shortest_Å": 2.38, "mean_Å": 2.42}, "W": {"count": 2, "shortest_Å": 2.84, "mean_Å": 3.06}}, "charge_e": -1.1, "volume_Å³": 22.9, "moment_μB": 0.0, "atoms_near": "Si -1.18 0.73 -1.93; Si 0.41 -0.21 2.33; Si 1.94 -0.45 -1.40; Si -2.43 0.02 0.44; W 2.63 -0.25 1.03; W -1.68 1.48 2.41; Si -0.39 -2.89 1.77; Si -0.40 3.12 -1.44; W 1.36 2.19 2.33; Si -2.76 -1.67 -1.32; W -2.62 2.31 -0.54"}, "moving_most_across_the_top": "the guest", "at_the_end": {"neighbours": {"Si": {"count": 7, "shortest_Å": 2.47, "mean_Å": 2.64}, "W": {"count": 1, "shortest_Å": 3.12, "mean_Å": 3.12}}, "charge_e": -0.92, "volume_Å³": 20.6, "moment_μB": 0.0}, "jump_Å": 2.53, "neighbours_left_behind": 5, "other_atoms_that_moved_over_1_Å": [], "band": [[0.0, 0.0], [0.0, 0.09], [0.1, 0.25], [0.4, 0.42], [0.9], [1.3, 0.47], [1.7, 0.17], [2.1, -0.12], [2.3, -0.19], [2.4, -0.25], [2.5, -0.32]], "moved_with_spin": false, "rise_in_the_cell's_pressure_from_start_to_top_GPa": 0.24, "estimated_change_at_a_relaxed_volume_eV": {"barrier": 0.0}}}, {"hop": 3, "cell": 2, "between_sites_of": "W", "barrier_eV": {"r²SCAN": 0.8, "PBEsol": 0.74, "RPBE": 0.64}, "end_over_start_eV": {"r²SCAN": 0.35, "PBEsol": 0.49, "RPBE": 0.4}, "substitution_energy_eV": {"r²SCAN": 0.64, "PBEsol": 0.62, "RPBE": 0.6}, "binding_to_the_vacancy_eV": {"r²SCAN": 0.49, "RPBE": 0.43}, "activation_over_the_host's_own_atom_eV": {"r²SCAN": -1.11, "PBEsol": -1.34, "RPBE": -1.25}, "barrier_of_the_host's_own_atom_eV": {"r²SCAN": 1.42, "PBEsol": 1.6, "RPBE": 1.46}, "vacancy's_formation_energy_with_no_guest_eV": {"PBEsol": 1.51, "RPBE": 1.26}, "log10_of_the_hop's_rate_per_s": {"100 °C": {"r²SCAN": 2.1, "PBEsol": 2.9, "RPBE": 4.2, "spread": 2.1}, "400 °C": {"r²SCAN": 7.1, "PBEsol": 7.6, "RPBE": 8.3, "spread": 1.2}}, "in_r²SCAN": {"with_no_vacancy": {"distance_from_the_site_Å": 0.8, "neighbours": {"Si": {"count": 6, "shortest_Å": 2.58, "mean_Å": 2.62}, "W": {"count": 3, "shortest_Å": 2.74, "mean_Å": 2.98}}, "charge_e": -0.81, "volume_Å³": 20.2, "moment_μB": 0.0}, "at_the_start": {"neighbours": {"Si": {"count": 6, "shortest_Å": 2.41, "mean_Å": 2.63}, "W": {"count": 3, "shortest_Å": 2.92, "mean_Å": 3.13}}, "charge_e": -0.85, "volume_Å³": 22.0, "moment_μB": 0.0, "atoms_near": "Si 0.48 -0.06 -2.36; Si -0.74 -2.34 0.67; Si -0.38 0.14 2.62; Si 2.56 0.33 0.72; Si -2.54 0.61 -0.61; Si -0.92 2.62 0.40; W 1.14 2.11 1.66; W -2.56 -0.62 1.52; W -2.50 -1.98 -1.24; W -1.92 -0.05 -3.00"}, "at_the_top": {"neighbours": {"Si": {"count": 4, "shortest_Å": 2.46, "mean_Å": 2.59}, "W": {"count": 2, "shortest_Å": 3.03, "mean_Å": 3.08}}, "charge_e": -0.76, "volume_Å³": 21.7, "moment_μB": 0.0, "atoms_near": "Si 0.46 1.32 -2.02; Si -1.18 -1.46 1.63; Si 1.95 0.95 1.24; Si 2.55 -1.16 -0.81; Si -2.68 1.31 0.18; Si -0.16 -1.04 -2.82; W -2.00 0.58 -2.21; Si -0.90 -2.95 -0.46; W -2.83 -1.24 -0.46; Si -0.74 0.92 3.19; Si 2.89 1.34 -1.42; Si 2.15 -2.66 1.10"}, "moving_most_across_the_top": "the guest", "at_the_end": {"neighbours": {"Si": {"count": 6, "shortest_Å": 2.47, "mean_Å": 2.62}, "W": {"count": 3, "shortest_Å": 3.01, "mean_Å": 3.03}}, "charge_e": -0.94, "volume_Å³": 22.6, "moment_μB": 0.0}, "jump_Å": 2.43, "neighbours_left_behind": 6, "other_atoms_that_moved_over_1_Å": [], "band": [[0.0, 0.0], [0.1, 0.02], [0.2, 0.08], [0.5, 0.39], [1.1, 0.71], [1.5, 0.65], [1.9], [2.2, 0.47], [2.4, 0.32], [2.5, 0.29], [2.4, 0.31]], "band's_warnings": ["neb_end_point"], "other_bands'_tops_eV": ["0.74"], "moved_with_spin": false, "rise_in_the_cell's_pressure_from_start_to_top_GPa": -0.05, "estimated_change_at_a_relaxed_volume_eV": {"barrier": 0.0}}, "notes_on_the_results": {"doubts": ["At the end, a host atom lies over 1 Å from its place in the hop of the host's own atom."]}}, {"hop": 4, "cell": 3, "between_sites_of": "W", "barrier_eV": {"r²SCAN": 1.34, "PBEsol": 1.17, "RPBE": 1.1}, "end_over_start_eV": {"r²SCAN": 0.72, "PBEsol": 0.54, "RPBE": 0.63}, "substitution_energy_eV": {"r²SCAN": 1.82, "PBEsol": 1.71, "RPBE": 1.71}, "binding_to_the_vacancy_eV": {"r²SCAN": 0.63, "PBEsol": 0.55, "RPBE": 0.59}, "activation_over_the_host's_own_atom_eV": {"r²SCAN": -1.85, "PBEsol": -1.86, "RPBE": -1.88}, "barrier_of_the_host's_own_atom_eV": {"r²SCAN": 2.56, "PBEsol": 2.48, "RPBE": 2.4}, "vacancy's_formation_energy_with_no_guest_eV": {"r²SCAN": 1.39, "PBEsol": 1.53, "RPBE": 1.28}, "log10_of_the_hop's_rate_per_s": {"100 °C": {"r²SCAN": -5.3, "PBEsol": -2.9, "RPBE": -2.0, "spread": 3.3}, "400 °C": {"r²SCAN": 3.1, "PBEsol": 4.4, "RPBE": 4.9, "spread": 1.8}}, "in_r²SCAN": {"with_no_vacancy": {"distance_from_the_site_Å": 0.2, "neighbours": {"Si": {"count": 6, "shortest_Å": 2.39, "mean_Å": 2.55}, "W": {"count": 3, "shortest_Å": 3.04, "mean_Å": 3.1}}, "charge_e": -1.07, "volume_Å³": 20.0, "moment_μB": 0.0}, "at_the_start": {"neighbours": {"Si": {"count": 6, "shortest_Å": 2.36, "mean_Å": 2.55}, "W": {"count": 2, "shortest_Å": 3.0, "mean_Å": 3.1}}, "charge_e": -1.17, "volume_Å³": 20.9, "moment_μB": 0.0, "atoms_near": "Si 1.99 -0.93 0.85; Si -2.10 0.84 -0.91; Si 0.60 0.87 2.21; Si -0.44 -2.45 -0.69; Si 1.05 -0.29 -2.43; Si 1.33 1.92 -1.52; Si -0.89 -2.21 1.70; Si -2.62 0.34 1.38; W -1.41 -0.96 -2.46; W 2.81 1.45 0.55; Si -1.17 3.06 -0.95"}, "at_the_top": {"neighbours": {"Si": {"count": 7, "shortest_Å": 2.44, "mean_Å": 2.69}, "W": {"count": 2, "shortest_Å": 2.78, "mean_Å": 3.0}}, "charge_e": -0.65, "volume_Å³": 19.3, "moment_μB": 0.0, "atoms_near": "Si 1.52 -1.68 0.91; Si -0.44 0.67 -2.37; Si 2.25 0.62 0.99; Si -0.45 2.61 -0.83; W 1.90 1.47 -1.41; Si -1.20 -1.64 -1.96; Si -0.69 0.80 2.65; Si -1.93 -2.13 0.19; Si -2.64 -0.04 1.32; Si -0.62 -1.75 2.38; W 0.62 2.77 1.52; Si -2.82 1.83 -0.30; Si 2.18 -0.63 -2.79"}, "moving_most_across_the_top": "the guest", "at_the_end": {"neighbours": {"Si": {"count": 7, "shortest_Å": 2.4, "mean_Å": 2.61}, "W": {"count": 2, "shortest_Å": 2.83, "mean_Å": 2.86}}, "charge_e": -0.93, "volume_Å³": 19.2, "moment_μB": 0.0}, "jump_Å": 3.54, "neighbours_left_behind": 7, "other_atoms_that_moved_over_1_Å": [], "band": [[0.0, 0.0], [0.1, -0.03], [1.3, 0.2], [1.4, 0.75], [1.4, 0.38], [1.4, 0.63], [1.5, 0.15], [1.7, 0.36], [2.9, 1.29], [3.5, 0.95], [3.5, 0.81]], "band's_warnings": ["neb_end_point"], "moved_with_spin": false, "rise_in_the_cell's_pressure_from_start_to_top_GPa": 0.05, "estimated_change_at_a_relaxed_volume_eV": {"barrier": 0.0}}}], "run_times": ["r²SCAN relaxations and elastic bands in our DFT code, for a hop into a vacancy, 4 runs (107 atoms): 31 to 55 s each on one H200.", "searches for lower electronic states, and single points in r²SCAN, PBEsol and RPBE, in our DFT code, 6 runs (107 to 108 atoms): 21 to 77 s each on one H200.", "a search for paths on the learned potential PET-MAD-S 1.6, 4 runs (107 atoms): 570 to 764 s each on 4 vCPUs (AMD EPYC).", "r²SCAN relaxations and elastic bands in our DFT code, for a hop into a vacancy, 4 runs (107 atoms): 40 to 59 s each on one H100.", "searches for lower electronic states, and single points in r²SCAN, PBEsol and RPBE, in our DFT code, 9 runs (107 to 108 atoms): 26 to 96 s each on one H100.", "r²SCAN relaxations in our DFT code, of a guest on the host's site, 4 runs (108 atoms): 222 to 336 s each on 8 vCPUs (Intel Xeon).", "r²SCAN relaxation of an element's crystal in our DFT code, 2 runs (1 atoms): 7 to 9 s each on 8 vCPUs (AMD EPYC).", "PBEsol relaxation of an element's crystal in our DFT code, 2 runs (1 atoms): 7 s each on 8 vCPUs (AMD EPYC).", "RPBE relaxation of an element's crystal in our DFT code, 2 runs (1 atoms): 7 to 8 s each on 8 vCPUs (AMD EPYC)."]}